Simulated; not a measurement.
{"formula": "Sc3Fe8Al", "space_group": "R3m", "property": "relaxed structure and formation energy", "method": {"name": "r²SCAN", "program": "dft", "known_error": "On magnetic metals in our tests, it missed measured formation enthalpies by 0.08 eV per atom and volumes by 2% on average. Its competing phases and elements may have used any of our builds. Put on one zero, their energies agreed within 0.13 meV per atom in nine of ten, but about one magnetic run in fifty ended in another state."}, "notes": ["A learned potential took the relaxation's first steps, and DFT finished it. No distortion of lower symmetry was looked for, except any that an order of spins or orbitals brings, so the crystal may be unstable against one.", "The hull is built from a list of measured and predicted phases of these elements, in the same method. Most of those were relaxed by a learned potential and then loosely by DFT, which in a few left the potential's cell as it was.", "In our tests the cohesive energies of 22 transition metals missed by 0.4 eV per atom on average, and a compound carries its elements' errors in proportion.", "The states at the Fermi level are averaged over about 0.1 eV.", "A label such as Sc1 counts that element's sites, in the structure's order.", "The formation energy is relative to hcp Sc (ferromagnetic in r²SCAN, unlike the real metal; the moments lower that metal by about 40 meV per Sc atom), ferromagnetic bcc Fe and fcc Al.", "Our list of phases has no other structure of this formula, so none was compared.", "r²SCAN puts the magnetic metals Cr, Fe and Co too low in energy beside many of their compounds, so one that has been made can seem unstable, most of all where that element is among its competing phases. In our tests, the formation energies of CoSb, Co₂P, Zr₂Co, HfCo₂, FeGe, FeSi and Cr₃Si lay about 0.1 to 0.2 eV per atom above measured ones, but those of Pt's alloys with Cr or Fe (CrPt₃, FePt, FePt₃ and Fe₃Pt) lay about as far below.", "r²SCAN can give a metal moments that are too large, or that the real one lacks, and can choose the wrong order."], "caution": "Some of these results are doubtful; see the notes after them.", "structure": {"cell": {"a": 4.939, "c": 24.168}, "sites": [["Sc", "3a", 0, 0, 0], ["Sc", "3a", 0, 0, 0.1265], ["Sc", "3a", 0, 0, 0.504], ["Fe", "3a", 0, 0, 0.3154], ["Fe", "3a", 0, 0, 0.8135], ["Fe", "9b", 0.1647, 0.8353, 0.8979], ["Fe", "9b", 0.1672, 0.8328, 0.3956], ["Al", "3a", 0, 0, 0.6271]], "relaxed_in": "r²SCAN", "before_relaxation": {"source": "a calculated one, made by putting other elements into a structure from the Materials Project or the Crystallography Open Database and relaxing it with the learned potential PET-OMat", "space_group": "R3m", "cell": {"a": 4.861, "c": 23.787}, "sites": [["Sc", "3a", 0, 0, 0], ["Sc", "3a", 0, 0, 0.1266], ["Sc", "3a", 0, 0, 0.5039], ["Fe", "3a", 0, 0, 0.3139], ["Fe", "3a", 0, 0, 0.8142], ["Fe", "9b", 0.1664, 0.8336, 0.899], ["Fe", "9b", 0.1677, 0.8323, 0.3962], ["Al", "3a", 0, 0, 0.6274]]}}, "values": {"formation_energy_eV_per_atom": -0.15, "energy_above_hull_meV_per_atom": 33, "cohesive_energy_eV_per_atom": 4.57, "band_gap_eV": 0.0, "states_at_fermi_level_per_eV_per_atom": 0.56, "unenhanced_sommerfeld_coefficient_mJ_per_K2_per_mol_of_atoms": 1.31, "density_g_per_cm3": 5.94, "volume_Å3_per_atom": 14.18, "magnetic_order": "antiferromagnetic", "kind_of_order_is_decided_in_this_method": false, "net_moment_μB_per_formula_unit": 0.0, "dimensions_of_bonding": 3, "is_polar": true, "nearest_neighbours_Å": {"Fe–Fe": 2.41, "Fe–Al": 2.84, "Sc–Fe": 2.84}, "neighbours": {"Sc1": "12 Fe (3 at 2.84, 3 at 2.88 and 6 at 2.89 Å), 3 Al at 3.01 Å and 1 Sc at 3.06 Å", "Sc2": "12 Fe (3 at 2.89, 3 at 2.91 and 6 at 2.92 Å) and 4 Sc (3 at 3.04 and 1 at 3.06 Å)", "Sc3": "12 Fe (6 at 2.87, 3 at 2.91 and 3 at 2.98 Å), 1 Al at 2.97 Å and 3 Sc at 3.04 Å", "Fe1": "6 Fe (3 at 2.41 and 3 at 2.49 Å), 3 Sc at 2.88 Å and 3 Al at 2.90 Å [icosahedron]", "Fe2": "6 Fe (3 at 2.48 and 3 at 2.49 Å) and 6 Sc (3 at 2.89 and 3 at 2.91 Å) [icosahedron]", "Fe3": "6 Fe at 2.44 to 2.50 Å, 4 Sc (1 at 2.84, 2 at 2.87 and 1 at 2.91 Å) and 2 Al at 2.89 Å [icosahedron]", "Fe4": "6 Fe at 2.41 to 2.49 Å, 1 Al at 2.84 Å and 5 Sc (2 at 2.89, 2 at 2.92 and 1 at 2.98 Å) [icosahedron]", "Al": "12 Fe (3 at 2.84, 6 at 2.89 and 3 at 2.90 Å) and 4 Sc (1 at 2.97 and 3 at 3.01 Å)"}, "lowest_mixture_of_other_formulas": [{"formula": "ScFe2", "space_group": "Fd-3m", "share_of_atoms": 0.643, "formation_energy_eV_per_atom": -0.164, "structure_is_from": "the Materials Project"}, {"formula": "Fe5Al", "space_group": "C2/m", "share_of_atoms": 0.25, "formation_energy_eV_per_atom": -0.138, "structure_is_by_analogy": true}, {"formula": "Sc6Fe5Al7", "space_group": "P6_3/mcm", "share_of_atoms": 0.107, "formation_energy_eV_per_atom": -0.405, "structure_is_by_analogy": true}], "energy_above_that_mixture_meV_per_atom": 33}, "notes_on_the_results": {"notes": ["The relaxed crystal is itself among the listed phases, one from Alexandria.", "The magnetic order is undecided, since the lowest states are too close to rank with confidence."]}, "run_times": {"relaxation_and_ground_state": ["The learned potential PET-OMat, first guess at the structure, which DFT may not use (12 atoms): 9 s on 4 vCPUs (AMD EPYC).", "r²SCAN single point, 3 runs (12 atoms, spin-polarised): from 35 s (64 k-points) to 5.6 min (256 k-points, light settings) on 4 vCPUs, summing to 7.0 min.", "r²SCAN single point, 3 runs (spin-polarised, light settings): from 2.3 min (12 atoms, 256 k-points) to 5.3 min (24 atoms, 128 k-points) on 16 vCPUs (AMD EPYC), summing to 10 min.", "r²SCAN single point (24 atoms, 128 k-points, spin-polarised, light settings): 72 s on one H100 GPU.", "r²SCAN relaxation (12 atoms, 256 k-points, spin-polarised, 6 steps): 24 s on 16 vCPUs (AMD EPYC).", "r²SCAN relaxation, 3 runs (spin-polarised): from 67 s (12 atoms, 256 k-points, 6 steps) to 1.8 min (12 atoms, 256 k-points, 5 steps) on 4 vCPUs (Intel Xeon), summing to 4.4 min.", "r²SCAN single point, 13 runs: from 9 s (12 atoms, 256 k-points, light settings) to 4.8 min (24 atoms, 256 k-points, spin-polarised) on 4 vCPUs, summing to 13 min.", "r²SCAN single point, 6 runs (spin-polarised): from 12 s to 27 s (both of those: 24 atoms, 128 k-points, light settings) on 16 vCPUs (AMD EPYC), summing to 1.9 min.", "r²SCAN single point, with its SCF unconverged, 2 runs (spin-polarised, light settings): 7.1 min (24 atoms, 128 k-points) and 34 min (12 atoms, 256 k-points) on 4 vCPUs.", "r²SCAN single point with band energies (24 atoms, 256 k-points, bands at 88 k-points, spin-polarised): 5 s on one H100 GPU.", "Together these used 7.7 vCPU-hours and 77 s of an H100."]}}